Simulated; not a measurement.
{"formula": "CeNiGe", "space_group": "P6_3/mmc", "property": "orbital make-up of the electronic states", "method": {"name": "r²SCAN, with Löwdin's projections of the states", "program": "our DFT code", "known_error": "In our tests on 61 crystals, our DFT code and VASP agreed within 0.05 eV on a centre and 1 point on a share nine times in ten, but another choice of orbitals often changes a share by 10 to 60% of itself, and typically moves a centre by 0.1 eV, or by 0.3 for an early metal's d and 0.7 for a metal's p."}, "notes": ["Our DFT code projects the states on free atoms' orbitals, made orthogonal by Löwdin's method, and our own script averages over energy, so counts and shares are approximate.", "A shell's centre is the mean energy of the middle 80% of its filled states, over all its element's atoms, and its marks are the means around their 10% and 90% points. Its count includes its share of the bonds, so a formally empty shell has one too.", "Energies are from the valence-band top, and states are counted down to −12 eV, or −17 for Ce 5d, Ge 4s and Ge 4p. A shell may have gaps between its marks, so its centre is a mean and needn't be a level. Weight in a distant band can pull a mark far out, and the centre too.", "The shares of the highest filled and the lowest empty state are means over any states that are degenerate with them. Those within 0.3 eV can differ, since a flatter band nearby can outweigh that state.", "The rest of the states lies in shells that aren't named, such as most elements' outer s, or in no orbital, as between the atoms. Most metals' empty p shells aren't projected on, so their neighbours' counts and shares take in part of that weight.", "The d shell of Ce is wide enough to take in part of the neighbours' states, so its weight in the filled states can be too high.", "These states are calculated without spin–orbit coupling, which would split Ce 4f.", "The remaining notes are on the crystal's structure and ground state.", "r²SCAN leaves the 4f electron of trivalent Ce at the Fermi level, which can make an insulator a metal. A partly filled 4f shell has several states in r²SCAN, and a calculation can end in one that is up to 0.1 eV per atom above the lowest.", "In our tests on intermetallic compounds and pnictides of trivalent Ce, HSE06 closed so narrow a gap in about half, and widened it in most others. So the gap in r²SCAN can be too wide as well as too narrow, and the crystal may be a metal.", "r²SCAN can choose the wrong magnetic order, or give one to a crystal that really has none."], "values": {"filled_shells": {"Ce 5d": {"electrons_per_atom": 2.4, "centre_eV": -2.48, "lower_mark_eV": -7.2, "upper_mark_eV": -0.4}, "Ce 4f": {"electrons_per_atom": 1.1, "centre_eV": -0.66, "lower_mark_eV": -2.2, "upper_mark_eV": -0.1}, "Ni 3d": {"electrons_per_atom": 8.8, "centre_eV": -1.85, "lower_mark_eV": -2.9, "upper_mark_eV": -0.8}, "Ge 4s": {"electrons_per_atom": 1.3, "centre_eV": -8.56, "lower_mark_eV": -9.0, "upper_mark_eV": -6.0}, "Ge 4p": {"electrons_per_atom": 3.0, "centre_eV": -2.34, "lower_mark_eV": -4.1, "upper_mark_eV": -0.4}}, "shares_within_0.3_eV_of_the_valence_band_top_percent": {"Ce 4f": 34, "Ni 3d": 25, "Ge 4p": 22, "Ce 5d": 15, "the rest": 3}, "shares_within_0.3_eV_of_the_conduction_band_bottom_percent": {"Ce 4f": 84, "Ce 5d": 7, "Ni 3d": 4, "Ge 4p": 3, "the rest": 2}, "shares_of_the_highest_filled_state_percent": {"Ce 4f": 82, "Ge 4p": 8, "Ni 3d": 5, "Ce 5d": 2, "the rest": 3}, "shares_of_the_lowest_empty_state_percent": {"Ce 4f": 66, "Ce 5d": 14, "Ni 3d": 9, "Ge 4p": 6, "the rest": 5}}, "structure": {"cell": {"a": 4.17, "c": 7.67}, "sites": [["Ce", "2a", 0, 0, 0], ["Ni", "2c", "1/3", "2/3", 0.25], ["Ge", "2d", "1/3", "2/3", 0.75]], "relaxed_in": "r²SCAN", "starting_structure": "a measured one from the Crystallography Open Database"}, "ground_state": {"method": "r²SCAN", "program": "our DFT code", "energy_above_hull_meV_per_atom": 0, "magnetic_order": "antiferromagnetic"}, "notes_on_the_results": {"notes": ["The remaining notes are on the crystal's structure and ground state.", "The crystal's relaxation began in space group Pnma with 12 atoms in the primitive cell, and ended within 0.03 Å of the higher symmetry of space group P6_3/mmc."]}, "run_times": {"this_property": ["Our DFT code, r²SCAN single point with density of states (12 atoms, 112 k-points, 832-point k-mesh for the density of states, spin-polarised): 5.3 min on 16 vCPUs (Intel Xeon)."]}}